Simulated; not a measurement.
{"formula": "AgMn4O8", "space_group": "I4/m", "property": "orbital make-up of the electronic states", "method": {"name": "r²SCAN+U (U = 1.7 eV on Mn), with Löwdin's projections of the states", "program": "our DFT code", "known_error": "In our tests on eleven compounds of Cr to Ni, VASP's U, which acts on other orbitals than our DFT code's, gave the d states 1 to 9 points more of the valence edge, in one made the lowest empty state another band's, and moved the d states' centre up by up to 0.4 eV and the anion's p down by up to 0.6 in the five where those were compared, while another choice of orbitals often changes a share by 10 to 60% of itself."}, "notes": ["Our DFT code projects the states on free atoms' orbitals, made orthogonal by Löwdin's method, and our own script averages over energy, so counts and shares are approximate.", "A shell's centre is the mean energy of the middle 80% of its filled states, over all its element's atoms, and its marks are the means around their 10% and 90% points. Its count includes its share of the bonds, so a formally empty shell has one too.", "What a shell has below the lowest energy that is counted, as in the 2s bands of N, O and F, is left out, so its count can be short.", "Energies are from the Fermi level, and states are counted down to −12 eV. A shell may have gaps between its marks, so its centre is a mean and needn't be a level. Weight in a distant band can pull a mark far out, and the centre too.", "The U lowers the filled states of the shell that it acts on and raises the empty ones, so these figures depend on its size.", "Densities of states are of both spins, and are converged to about 5%, except beside narrow peaks and in dips. Those at the Fermi level are averaged over about 0.1 eV, so beside a steep edge they take in its tail.", "The rest of the states lies in shells that aren't named, such as most elements' outer s, or in no orbital, as between the atoms. Most metals' empty p shells aren't projected on, so their neighbours' counts and shares take in part of that weight.", "The remaining notes are on the crystal's structure and ground state.", "r²SCAN+U can choose the wrong magnetic order, or give one to a crystal that really has none."], "caution": "The crystal's structure or ground state is in some doubt; see the notes after the results.", "values": {"filled_shells": {"Ag 4d": {"electrons_per_atom": 9.8, "centre_eV": -3.15, "lower_mark_eV": -4.5, "upper_mark_eV": -1.8}, "Mn 3d": {"electrons_per_atom": 4.8, "centre_eV": -5.29, "lower_mark_eV": -7.5, "upper_mark_eV": -2.5}, "O 2p": {"electrons_per_atom": 5.0, "centre_eV": -4.68, "lower_mark_eV": -7.1, "upper_mark_eV": -2.3}}, "states_at_the_fermi_level_per_eV_per_atom": 0.34, "mean_states_per_eV_per_atom_in_ranges_from_the_fermi_level": {"−1.5 to 0 eV": 0.11, "−0.3 to 0 eV": 0.24, "0 to 0.3 eV": 0.29, "0 to 1.5 eV": 0.29}, "shares_at_the_fermi_level_percent": {"Mn 3d": 53, "O 2p": 36, "Ag 4d": 1, "the rest": 9}, "states_at_the_fermi_level_per_eV_per_atom_of_its_element": {"Ag 4d": 0.061, "Mn 3d": 0.58, "O 2p": 0.2}}, "structure": {"cell": {"a": 9.719, "c": 2.928}, "sites": [["Ag", "2a", 0, 0, 0], ["Mn", "8h", 0.1681, 0.3514, 0], ["O", "8h", 0.1519, 0.802, 0], ["O", "8h", 0.1635, 0.5449, 0]], "relaxed_in": "r²SCAN+U (U = 1.7 eV on Mn)", "starting_structure": "a calculated one from the Open Quantum Materials Database"}, "ground_state": {"method": "r²SCAN+U", "program": "our DFT code", "energy_above_hull_meV_per_atom": 0, "magnetic_order": "ferromagnetic"}, "notes_on_the_results": {"notes": ["Within 1.5 eV of the Fermi level the density of states, per eV and atom and averaged over about 0.1 eV, is highest (0.87) at the upper end of that range. Unaveraged, it is under 0.002, as in a gap or a very light band, from about −0.87 to −0.57 eV.", "The remaining notes are on the crystal's structure and ground state.", "The electrons with a U may settle in several states, and this is the lowest that a search found in this cell.", "The crystal comes out as a metal with its U, which suits insulators: a U favours moments, and an order of charges or orbitals that would open a gap can be missed."]}, "run_times": {"this_property": ["Our DFT code, r²SCAN+U single point with density of states (13 atoms, 13×13×13 k-mesh, 23×23×23 k-mesh for the density of states, spin-polarised): 4.2 min on 16 vCPUs (AMD EPYC)."]}}